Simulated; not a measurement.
{"formula": "Ca10Si3O12(SO4)3F2", "space_group": "P-6", "property": "large polarons", "method": {"name": "r²SCAN, by Fröhlich's model and Feynman's solution of it, from the band masses, the Born charges and the vibrations at Γ", "program": "dft", "known_error": "In our tests on six simple semiconductors and halides, the electrons' coupling lay within 20% of the value that follows from measurements in five (listed by Devreese, arXiv:cond-mat/0004497) and was half of it in CuCl (whose measured phonon we took from memory), and holes, edges of d or f bands and compounds of Pb, Bi or Po weren't tested."}, "notes": ["Masses are in electron masses, at the polar phonons' energy from each band edge, and α is the Fröhlich coupling. The model leaves out short-range forces, which can trap a carrier whatever its α.", "The remaining notes are on the crystal's structure and ground state.", "The gap in r²SCAN is typically 20 to 30% too narrow, by our tests."], "caution": "Some of these results are doubtful; see the notes after them.", "structure": {"cell": {"a": 9.408, "c": 6.916}, "sites": [["Ca", "2g", 0, 0, 0.2243], ["Ca", "2h", "1/3", "2/3", 0.227], ["Ca", "3j", 0.4224, 0.0857, 0], ["Ca", "3k", 0.4308, 0.3462, 0.5], ["Si", "3j", 0.056, 0.6959, 0], ["S", "3k", 0.0433, 0.3003, 0.5], ["O", "3j", 0.1928, 0.1606, 0], ["O", "3j", 0.197, 0.453, 0], ["O", "3k", 0.074, 0.8677, 0.5], ["O", "3k", 0.1623, 0.4779, 0.5], ["O", "6l", 0.0014, 0.5788, 0.1922], ["O", "6l", 0.3153, 0.0644, 0.3288], ["F", "1e", "2/3", "1/3", 0], ["F", "1f", "2/3", "1/3", 0.5]], "relaxed_in": "r²SCAN", "starting_structure": "a calculated one from the Materials Project"}, "values": {"electron_frohlich_coupling": null, "electron_polaron_binding_meV": null, "electron_polaron_mass_m_e": null, "hole_frohlich_coupling": null, "hole_polaron_binding_meV": null, "hole_polaron_mass_m_e": null, "mean_longitudinal_polar_phonon_meV": null}, "ground_state": {"method": "r²SCAN", "program": "dft", "energy_above_hull_meV_per_atom": 11, "magnetic_order": "none"}, "notes_on_the_results": {"notes": ["A vibration at Γ is too near zero to tell whether the crystal would distort. It lies at 27i cm⁻¹, and its kinetic energy is 70% O and 26% Ca.", "ε∞ is 2.78. What follows is for the undistorted crystal, and leaves out any vibration that stays imaginary with the long wave's own field. By the others, 1/ε∞ − 1/ε₀, as a mean over directions, is 0.260. The longitudinal polar modes that screen most lie between 22 and 143 meV. One mean stands for them only roughly. Of all this, only ε∞ counts as a value.", "Electrons, at Γ: the conductivity mass is 0.54, and α uses ⟨√m⟩² = 0.54. Summed over the polar modes, α is 3.24, and with a mean phonon of 53 meV the length √(ħ/2mω) is 11.5 Å. The polaron is bound by 181 meV, and its mass is 1.1. None of these numbers for the electrons counts as a value, since the crystal may distort.", "Holes, at Γ: the conductivity mass is 10, and α uses ⟨√m⟩² = 18. Summed over the polar modes, α is 19.18, and with a mean phonon of 53 meV the length √(ħ/2mω) is 2.0 Å. The polaron is bound by 2220 meV, and its mass is 72000. With the band's anisotropy, the coupling is taken to add to the polaron's mass as α = 24.91 would in a round band. By direction and band, the masses run from about 5.4 to 83 or more, so one mass stands for them only roughly. The polaron's binding and mass are unsure, since so strongly coupled a carrier may well trap itself and hop, which a large polaron's model doesn't describe. None of these numbers for the holes counts as a value, since the crystal may distort."]}, "run_times": {"this_property": ["r²SCAN DFPT Γ-point phonons, permittivity and Born charges with their ground state (42 atoms, 36 k-points, further k-points of its own for the field's response): 3.2 min on 16 vCPUs (AMD EPYC).", "r²SCAN single point with band energies (42 atoms, 36 k-points, bands at 49 k-points): 78 s on 16 vCPUs (Intel Xeon).", "Together these used 72 vCPU-minutes."]}}